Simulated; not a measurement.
{"material": "amorphous Ge₄₀S₃₂Se₂₈", "nominal_atomic_percent": {"Ge": 40.0, "S": 32.0, "Se": 28.0}, "how_its_cells_were_made": "A learned potential (a NEP) cooled 6 melts of about 100 atoms (starting temperature 1200 K) at 0.7 K/ps, under 0.3 GPa, and another, PET-MAD, annealed them. VASP, in r²SCAN+rVV10 without spin, then relaxed each glass's atoms and volume at 0 K. The melts were cooled under a load, which was chosen to bring six trial glasses near their measured densities. So fast a quench leaves more disorder than a real glass has, and the composition may really crystallise or unmix.", "cell": "Number 5 of 6. One cell's values scatter about the glass's.", "atoms_in_the_cell": {"Ge": 40, "S": 32, "Se": 28}, "structure": {"method": "A learned potential's quench, last relaxed in r²SCAN+rVV10 by our DFT code.", "cubic_cell_side_angstrom": 13.894, "positions_angstrom": {"Ge": [[5.6, 12.23, 2.5], [6.1, 7.91, 0.66], [6.66, 1.09, 0.96], [9.44, 6.34, 3.43], [4.16, 7.89, 3.6], [3.8, 2.21, 11.37], [8.61, 12.93, 11.49], [4.1, 1.58, 7.68], [11.83, 4.66, 6.49], [12.78, 4.66, 12.27], [7.31, 3.17, 11.57], [4.27, 9.55, 7.2], [2.53, 8.82, 0.79], [0.4, 11.8, 0.1], [5.46, 12.4, 5.7], [10.8, 13.56, 8.37], [12.05, 10.12, 8.06], [1.2, 1.28, 9.24], [6.56, 11.54, 8.82], [12.47, 2.84, 1.61], [5.5, 2.06, 4.38], [8.03, 6.12, 8.53], [11.84, 12.06, 11.43], [4.86, 5.58, 10.16], [8.2, 3.85, 5.5], [8.76, 10.14, 13.79], [12.8, 5.64, 8.72], [11.62, 3.28, 4.01], [1.14, 8.33, 8.78], [12.45, 7.11, 3.98], [5.01, 5.05, 6.97], [6.2, 13.56, 11.67], [11.97, 11.42, 4.87], [0.32, 0.99, 2.12], [11.5, 10.42, 1.91], [12.88, 0.77, 5.66], [1.37, 5.94, 2.47], [8.27, 7.15, 11.81], [0.82, 3.88, 1.18], [12.28, 7.42, 10.35]], "S": [[6.45, 4.3, 8.82], [10.58, 10.62, 6.39], [11.93, 6.72, 12.47], [4.05, 3.22, 5.67], [10.91, 6.77, 5.55], [12.63, 12.09, 9.04], [12.61, 10.24, 0.02], [6.71, 13.22, 7.37], [2.18, 2.13, 1.47], [5.97, 1.45, 10.36], [3.17, 9.69, 2.75], [6.75, 5.49, 5.41], [3.01, 3.06, 9.26], [10.91, 1.14, 4.72], [2.03, 0.61, 7.28], [10.76, 8.68, 9.17], [9.29, 3.96, 3.51], [8.13, 1.9, 13.46], [9.59, 8.97, 12.13], [6.53, 11.06, 4.38], [9.43, 12.25, 13.5], [0.49, 6.24, 4.55], [13.64, 12.53, 5.75], [7.51, 13.56, 2.39], [13.86, 9.24, 7.06], [4.44, 0.06, 4.37], [7.4, 1.78, 5.51], [0.67, 7.64, 1.14], [3.53, 5.85, 2.95], [5.1, 13.86, 13.6], [9.53, 9.39, 1.87], [6.45, 9.64, 7.65]], "Se": [[2.27, 10.59, 13.16], [1.18, 4.54, 12.83], [8.7, 11.27, 9.78], [11.06, 12.5, 2.97], [11.55, 6.29, 2.02], [11.27, 3.28, 13.51], [3.32, 9.05, 9.29], [4.96, 11.84, 10.55], [9.59, 4.0, 7.43], [1.02, 12.56, 2.24], [4.02, 7.34, 13.6], [6.42, 10.18, 13.87], [0.15, 8.96, 10.81], [13.02, 9.55, 3.63], [13.72, 13.41, 12.41], [3.7, 7.66, 5.9], [5.65, 2.92, 2.18], [6.43, 7.82, 3.0], [10.5, 0.42, 10.86], [12.66, 3.7, 10.12], [6.35, 7.64, 10.58], [0.61, 1.92, 4.39], [7.75, 6.31, 0.1], [1.29, 6.01, 8.5], [9.47, 5.61, 10.52], [3.38, 11.57, 6.48], [5.09, 4.22, 12.3], [12.59, 1.52, 7.89]]}}, "density": {"method": "The volume that VASP's r²SCAN+rVV10 gave after the learned potential's quench.", "known_error": "It was about 4% under the measured density in 32 chalcogenide glasses and films.", "g_per_cm3": 3.8}, "thermal_conductivity": {"method": "Calculated by the harmonic theory of Allen and Feldman, in r²SCAN+rVV10 without spin, by our plane-wave PAW DFT code. That relaxed the cell's atoms again at its volume, to 0.003 eV/Å, and found its force constants by perturbation theory, at 300 eV and Γ. They were interpolated to 4×4×4 wavevectors, with the long-ranged forces of the Born charges. A mode's diffusivity sums its couplings to the others by the heat flux, and we gave that sum's delta function a Gaussian's standard deviation of 0.51 meV, which is four spacings of the lower half of the modes. The modes have Bose–Einstein statistics, and the structure is frozen at every temperature. Anharmonicity, the long free paths of sound waves, any electrons' heat and a film's interfaces are left out.", "known_error": "It usually reads low, and it failed its check on changes. For about 35 chalcogenide glasses and films at room temperature, it gave a median of about 0.75 of the measured value, and 0.6 to 1.15 for eight in ten. Most bulk selenides read about 0.7, as did Ge₂Sb₂Te₅, the best-measured film, while one laboratory's films and two Te-rich glasses mostly read high. It followed the changes among bulk Ge–Ga–Se glasses, but among like tellurides it did worse than assuming none. Other temperatures are unchecked, and many such glasses soften or crystallise below 600 K.", "at_300_k_w_per_m_k": 0.193, "along_x_y_and_z_at_300_k_w_per_m_k": [0.148, 0.19, 0.241], "by_temperature_w_per_m_k": {"100 K": 0.165, "150 K": 0.18, "200 K": 0.187, "250 K": 0.191, "300 K": 0.193, "400 K": 0.195, "500 K": 0.197, "600 K": 0.197}}, "dielectric_response": {"method": "Perturbation theory in r²SCAN+rVV10 by our DFT code, on one shifted k-point, with the ions' part from the harmonic modes at Γ. One soft mode can dominate that part in a cell.", "known_error": "These weren't checked against measurements, and defect levels in a quenched cell's gap can inflate them. In 99 chalcogenide cells the electronic constant was a median 6% above that of a method in VASP, and the static one 9%. In this cell, the program warned that the k-points may be too few for this response.", "electronic_dielectric_constant": 6.76, "static_dielectric_constant": 11.8, "mean_born_charges_e": {"Ge": 2.36, "S": -1.72, "Se": -1.4}}, "run_times": ["r²SCAN+rVV10 relaxation, perturbation theory with a field and Allen–Feldman sums in our DFT code (100 atoms): 730 s on 16 vCPUs (AMD EPYC)."]}